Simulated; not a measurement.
{"formula": "Nb2Mn3Fe", "space_group": "C2", "property": "orbital make-up of the electronic states", "method": {"name": "r²SCAN, with Löwdin's projections of the states", "program": "our DFT code", "known_error": "In our tests on 61 crystals, our DFT code and VASP agreed within 0.05 eV on a centre and 1 point on a share nine times in ten, but another choice of orbitals often changes a share by 10 to 60% of itself, and typically moves a centre by 0.1 eV, or by 0.3 for an early metal's d and 0.7 for a metal's p."}, "notes": ["Our DFT code projects the states on free atoms' orbitals, made orthogonal by Löwdin's method, and our own script averages over energy, so counts and shares are approximate.", "A shell's centre is the mean energy of the middle 80% of its filled states, over all its element's atoms, and its marks are the means around their 10% and 90% points. Its count includes its share of the bonds, so a formally empty shell has one too.", "Energies are from the Fermi level, and states are counted down to −12 eV, or −17 for Nb 4d. A shell may have gaps between its marks, so its centre is a mean and needn't be a level. Weight in a distant band can pull a mark far out, and the centre too.", "Densities of states are of both spins, and are converged to about 5%, except beside narrow peaks and in dips. Those at the Fermi level are averaged over about 0.1 eV, so beside a steep edge they take in its tail.", "The rest of the states lies in shells that aren't named, such as most elements' outer s, or in no orbital, as between the atoms. Most metals' empty p shells aren't projected on, so their neighbours' counts and shares take in part of that weight.", "The remaining notes are on the crystal's structure and ground state.", "r²SCAN puts the magnetic metals Cr, Fe and Co too low in energy beside many of their compounds, so one that has been made can seem unstable, most of all where that element is among its competing phases.", "A non-collinear magnetic order, of which none was calculated, may be lower.", "r²SCAN can give a metal moments that are too large, or that the real one lacks, and can choose the wrong order."], "values": {"filled_shells": {"Nb 4d": {"electrons_per_atom": 4.4, "centre_eV": -2.09, "lower_mark_eV": -4.4, "upper_mark_eV": -0.5}, "Mn 3d": {"electrons_per_atom": 5.7, "centre_eV": -2.69, "lower_mark_eV": -4.2, "upper_mark_eV": -0.8}, "Fe 3d": {"electrons_per_atom": 6.7, "centre_eV": -2.57, "lower_mark_eV": -4.3, "upper_mark_eV": -0.7}}, "states_at_the_fermi_level_per_eV_per_atom": 0.85, "mean_states_per_eV_per_atom_in_ranges_from_the_fermi_level": {"−1.5 to 0 eV": 1.1, "−0.3 to 0 eV": 0.93, "0 to 0.3 eV": 0.73, "0 to 1.5 eV": 1.05}, "shares_at_the_fermi_level_percent": {"Mn 3d": 38, "Nb 4d": 33, "Fe 3d": 15, "the rest": 14}, "states_at_the_fermi_level_per_eV_per_atom_of_its_element": {"Nb 4d": 0.85, "Mn 3d": 0.65, "Fe 3d": 0.75}}, "structure": {"cell": {"a": 8.569, "b": 4.903, "c": 4.966, "beta": 125.12}, "sites": [["Nb", "4c", 0.1272, 0, 0.8774], ["Mn", "2a", 0, 0.5184, 0], ["Mn", "4c", 0.2444, 0.2894, 0.4946], ["Fe", "2b", 0, 0.5307, 0.5]], "relaxed_in": "r²SCAN", "starting_structure": "a calculated one from the Alexandria database"}, "ground_state": {"method": "r²SCAN", "program": "our DFT code", "energy_above_hull_meV_per_atom": 44, "magnetic_order": "antiferromagnetic"}, "notes_on_the_results": {"notes": ["Within 1.5 eV of the Fermi level the density of states, per eV and atom and averaged over about 0.1 eV, is highest (1.41) at −1.25 eV. Within 1.5 eV of the Fermi level it is lowest (0.66) at +0.20 eV.", "The remaining notes are on the crystal's structure and ground state.", "The crystal's relaxation began in space group R-3m with 6 atoms in the primitive cell, and didn't keep that symmetry.", "Another structure of this formula, one from OQMD in space group P6_3/mmc, lies 10 meV per atom below the crystal.", "Against the structure on which the magnetic orders were first compared, the lowest one's relaxation shifts atoms by up to 0.11 Å."]}, "run_times": {"this_property": ["Our DFT code, r²SCAN single point with density of states (12 atoms, 245 k-points, 1,820-point k-mesh for the density of states, spin-polarised): 84 s on 16 vCPUs (AMD EPYC)."]}}